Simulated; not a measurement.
{"material": "Al0.67Sc0.33N with Ca on 6.25% of the cation sites and compensating vacancies on 2.08% of the N sites, stress-free", "series": ["Wurtzites with 3 Ca on cation sites and 1 anion vacancy, in a cell of 48 formula units, stress-free: the host changes", "Al0.67Sc0.33N with 3 X on cation sites and 1 anion vacancy, in a cell of 48 formula units, stress-free: the element X changes", "Al0.67Sc0.33N with 3n Ca on cation sites and n anion vacancies, in a cell of 48 formula units, stress-free: the number n changes"], "method": "Plane-wave PAW DFT in our DFT code, with static nuclei, in a neutral periodic cell of 48 formula units, Al29Sc16Ca3N47. Structures were searched with the learned potential PET-MAD, which also proposed the steps, and relaxed on r²SCAN+rVV10's forces at the k-point (¼, ¼, ¼). Values in r²SCAN, PBEsol and LDA are each relaxed again in that functional, on its own lattice, and HSE06's are single points on the r²SCAN+rVV10 structures. Energies, gaps and charges are taken on four k-points that include Γ, after a search for lower electronic states, which also tries spin in the main method, and in the others if the gap is narrow. A gap is between the last filled and the first empty level there, a defect's included. The smooth cutoff is centred at 570 eV, or 510 eV in HSE06. The cell's size and c/a are free, and it keeps its hexagonal or cubic shape. The cations are in one fixed quasi-random arrangement. Coordinations are Hoppe's effective ones, with their weighted bond lengths. PET-MAD tried each compensating vacancy or guest anion on each site in turn, separately in each stress-free phase. The layered structure is the wurtzite's own cell, relaxed with each column's mean buckling held at zero, so it needn't be a minimum. Rock salt and zinc blende have a quasi-random arrangement of their own. Two cells' levels are lined up by the mean electrostatic potential at their N atoms. There is no vibrational, surface or interface energy.", "known_errors": ["The checks against measurements give mean differences, for r²SCAN+rVV10 unless another method is named. Our marks were set beforehand. A value's is in brackets, and changes between compositions or stresses have to be within 50% of their size, with 80% going the right way.", "The lattice constant a, against AlScN and GaScN films: 0.8% off on 13 values (mark 1%); the changes are 31% off; 9 of 9 go the right way. This met our marks.", "The ratio c/a, against AlScN, AlBN, GaScN and ZnMgO films: 0.9% off on 20 values (mark 1.5%); the changes are 33% off; 12 of 12 go the right way. This met our marks.", "The HSE06 gap, against AlScN, AlBN, AlYN and ZnMgO films: 12% off on 13 values (mark 10%); the changes are 39% off; 7 of 8 go the right way. This missed our marks.", "The dopant's share past which rock salt is lower than wurtzite, against where it first appears in films: 33% off on 4 values (mark 25%). This missed our marks. It's 49% against 35 to 40% in AlScN, 37% against 58% in ZnMgO, and 19% against 30% in AlCrN.", "Other dopants weren't checked, nor the effects of vacancies or strain.", "VASP's r²SCAN+rVV10 differs by 1% on 7 energies (of 339 meV per formula unit on average).", "In undoped crystals, on 33 energies (of 350 meV per formula unit on average), the differences from the RPA are 3% for r²SCAN+rVV10, 5% for r²SCAN, 9% for PBEsol, 6% for LDA and 4% for HSE06.", "A doped cell's stress-free phases are searched twice, the second time harder. So a lower form may remain.", "Another quasi-random arrangement of the dopants changed 36 energies between phases by 5% on average, and 27 meV per formula unit at most."], "energy_over_the_wurtzite_phase_meV_per_formula_unit": {"layered hexagonal (held flat)": {"r²SCAN+rVV10": 64.2, "r²SCAN": 72.6, "PBEsol": 34.1, "LDA": 26.1, "HSE06": 63.0, "methods_agree_on_the_sign": "yes"}, "rock salt": {"r²SCAN+rVV10": 97.4, "r²SCAN": 140.1, "PBEsol": 29.8, "LDA": 7.1, "HSE06": 111.6, "methods_agree_on_the_sign": "yes"}, "zinc blende": {"r²SCAN+rVV10": 138.6, "r²SCAN": 135.5, "PBEsol": 132.8, "LDA": 140.2, "HSE06": 140.4, "methods_agree_on_the_sign": "yes"}}, "lowest_of_these": {"r²SCAN+rVV10": "wurtzite", "r²SCAN": "wurtzite", "PBEsol": "wurtzite", "LDA": "wurtzite", "HSE06": "wurtzite"}, "changes": {"from": "AlN with Sc on 33.3% of the cation sites, stress-free", "the layered hexagonal (held flat) phase's energy over the wurtzite phase's, in meV per formula unit": {"r²SCAN+rVV10": -11.4, "r²SCAN": -13.7, "PBEsol": -6.6, "LDA": -4.9, "HSE06": -11.1, "methods_agree_on_the_sign": "yes"}, "the rock salt phase's energy over the wurtzite phase's, in meV per formula unit": {"r²SCAN+rVV10": -4.5, "r²SCAN": -7.3, "PBEsol": 3.4, "LDA": 3.8, "HSE06": 2.6, "methods_agree_on_the_sign": "no"}, "the zinc blende phase's energy over the wurtzite phase's, in meV per formula unit": {"r²SCAN+rVV10": 35.0, "r²SCAN": 33.4, "PBEsol": 33.9, "LDA": 37.0, "HSE06": 33.5, "methods_agree_on_the_sign": "yes"}, "the wurtzite phase's gap, in eV": {"r²SCAN+rVV10": -0.98, "r²SCAN": -0.99, "PBEsol": -0.88, "LDA": -0.8, "HSE06": -1.15, "methods_agree_on_the_sign": "yes"}, "the wurtzite phase's last filled and first empty levels, in eV": {"HSE06": [0.31, -0.84]}}, "phases": {"wurtzite": {"search": "PET-MAD relaxed 91 starts, of which 85 kept this phase, and r²SCAN+rVV10 refined 4.", "r²SCAN+rVV10": {"a_A": 3.316, "c_A": 4.969, "c_over_a": 1.498, "mean_u": 0.407, "least_and_most_buckling_of_a_column_A": [-0.08, 0.61], "volume_per_cation_site_A3": 23.66, "by_element": {"Al": {"coordination": 3.9, "bond_A": 1.906, "bader_charge_e": 2.48}, "Sc": {"coordination": 4.0, "bond_A": 2.089, "bader_charge_e": 1.87}, "Ca": {"coordination": 3.8, "bond_A": 2.297, "bader_charge_e": 1.43}, "N": {"coordination": 3.7, "bond_A": 1.957, "bader_charge_e": -2.26}}}, "r²SCAN": {"a_A": 3.32, "c_A": 4.986}, "PBEsol": {"a_A": 3.323, "c_A": 4.945}, "LDA": {"a_A": 3.298, "c_A": 4.89}, "gap_eV": {"r²SCAN+rVV10": 2.72, "r²SCAN": 2.76, "PBEsol": 2.31, "LDA": 2.34, "HSE06": 3.43}, "lowest_sites_found": [{"what": "anion vacancy", "bonded_sites": ["Al", "Al", "Al", "Ca"], "nearest_dopant_A": 2.0}]}, "layered hexagonal (held flat)": {"r²SCAN+rVV10": {"a_A": 3.488, "c_A": 4.305, "c_over_a": 1.234, "mean_u": 0.5, "least_and_most_buckling_of_a_column_A": [0.0, 0.0], "volume_per_cation_site_A3": 22.68, "by_element": {"Al": {"coordination": 4.4, "bond_A": 1.974, "bader_charge_e": 2.5}, "Sc": {"coordination": 4.7, "bond_A": 2.116, "bader_charge_e": 1.87}, "Ca": {"coordination": 4.4, "bond_A": 2.275, "bader_charge_e": 1.4}, "N": {"coordination": 4.4, "bond_A": 2.021, "bader_charge_e": -2.27}}}, "r²SCAN": {"a_A": 3.494, "c_A": 4.31}, "PBEsol": {"a_A": 3.491, "c_A": 4.293}, "LDA": {"a_A": 3.463, "c_A": 4.254}, "gap_eV": {"r²SCAN+rVV10": 1.25, "r²SCAN": 1.32, "PBEsol": 0.91, "LDA": 0.91, "HSE06": 1.91}, "last_filled_and_first_empty_levels'_shifts_from_the_wurtzite_phase_eV": {"HSE06": [0.91, -0.62]}}, "rock salt": {"search": "PET-MAD relaxed 91 starts, of which 91 kept this phase, and r²SCAN+rVV10 refined 6.", "r²SCAN+rVV10": {"a_A": 4.272, "volume_per_cation_site_A3": 19.49, "by_element": {"Al": {"coordination": 5.5, "bond_A": 2.065, "bader_charge_e": 2.51}, "Sc": {"coordination": 5.7, "bond_A": 2.173, "bader_charge_e": 1.88}, "Ca": {"coordination": 5.5, "bond_A": 2.283, "bader_charge_e": 1.37}, "N": {"coordination": 5.5, "bond_A": 2.103, "bader_charge_e": -2.28}}}, "r²SCAN": {"a_A": 4.28}, "PBEsol": {"a_A": 4.267}, "LDA": {"a_A": 4.231}, "gap_eV": {"r²SCAN+rVV10": 1.08, "r²SCAN": 1.17, "PBEsol": 0.64, "LDA": 0.63, "HSE06": 1.71}, "last_filled_and_first_empty_levels'_shifts_from_the_wurtzite_phase_eV": {"HSE06": [1.01, -0.71]}, "lowest_sites_found": [{"what": "anion vacancy", "bonded_sites": ["Al", "Al", "Al", "Al", "Ca", "Sc"], "nearest_dopant_A": 2.1}]}, "zinc blende": {"search": "PET-MAD relaxed 91 starts, of which 91 kept this phase, and r²SCAN+rVV10 refined 6.", "r²SCAN+rVV10": {"a_A": 4.587, "volume_per_cation_site_A3": 24.13, "by_element": {"Al": {"coordination": 3.9, "bond_A": 1.906, "bader_charge_e": 2.47}, "Sc": {"coordination": 3.9, "bond_A": 2.077, "bader_charge_e": 1.86}, "Ca": {"coordination": 3.7, "bond_A": 2.27, "bader_charge_e": 1.42}, "N": {"coordination": 3.7, "bond_A": 1.956, "bader_charge_e": -2.25}}}, "r²SCAN": {"a_A": 4.595}, "PBEsol": {"a_A": 4.587}, "LDA": {"a_A": 4.548}, "gap_eV": {"r²SCAN+rVV10": 1.71, "r²SCAN": 1.75, "PBEsol": 1.38, "LDA": 1.39, "HSE06": 2.42}, "last_filled_and_first_empty_levels'_shifts_from_the_wurtzite_phase_eV": {"HSE06": [0.09, -0.93]}, "lowest_sites_found": [{"what": "anion vacancy", "bonded_sites": ["Al", "Al", "Al", "Ca"], "nearest_dopant_A": 2.0}]}}, "r²SCAN+rVV10_structure_of_the_wurtzite_phase": {"cell_A": [[9.949, 0.0, 0.0], [0.0, 11.488, 0.0], [0.0, 0.0, 9.938]], "fractional_positions": {"Al": "0.9970 0.0060 0.0056; 0.1606 0.2352 0.0092; 0.9958 0.1550 0.2575; 0.9928 0.0020 0.5026; 0.1510 0.2518 0.5091; 0.9935 0.1614 0.7571; 0.2108 0.3896 0.7898; 0.1591 0.9243 0.2527; 0.9896 0.4923 0.4402; 0.9913 0.6953 0.7242; 0.1615 0.9269 0.7536; 0.3320 0.1682 0.2680; 0.5061 0.4081 0.2689; 0.5094 0.2444 0.5027; 0.3412 0.4938 0.0185; 0.4970 0.7587 0.0020; 0.5065 0.9213 0.2597; 0.5105 0.7526 0.5030; 0.4982 0.9151 0.7460; 0.8385 0.2364 0.0079; 0.6642 0.1588 0.2595; 0.6694 0.9980 0.5068; 0.8312 0.2394 0.5061; 0.6737 0.1615 0.7511; 0.8261 0.9249 0.2526; 0.6755 0.5051 0.5086; 0.8192 0.7561 0.5192; 0.6635 0.6815 0.7525; 0.8343 0.9320 0.7492", "Sc": "0.1680 0.3995 0.2427; 0.0043 0.5009 0.0207; 0.1596 0.7522 0.9785; 0.1693 0.7528 0.5133; 0.3249 0.9994 0.0103; 0.4953 0.2494 0.9992; 0.3318 0.9961 0.4804; 0.3313 0.1598 0.7319; 0.5057 0.4143 0.7267; 0.3358 0.6747 0.2343; 0.3278 0.4953 0.4863; 0.3416 0.6633 0.7536; 0.6640 0.9990 0.9926; 0.8196 0.4007 0.2369; 0.8333 0.7604 0.9777; 0.6643 0.6715 0.2416", "Ca": "0.9922 0.6981 0.2778; 0.8674 0.4166 0.7355; 0.6646 0.5006 0.9762", "N": "0.9949 0.9984 0.1984; 0.1635 0.2228 0.1990; 0.9966 0.1632 0.4484; 0.1476 0.4059 0.4495; 0.0017 0.0033 0.6924; 0.1437 0.2594 0.7025; 0.0007 0.1634 0.9487; 0.1783 0.4040 0.9734; 0.9950 0.5035 0.2383; 0.1736 0.7734 0.1854; 0.9846 0.6488 0.5205; 0.1437 0.9183 0.4415; 0.1644 0.7639 0.7205; 0.9923 0.6475 0.9040; 0.1499 0.9293 0.9415; 0.3349 0.0042 0.2326; 0.4981 0.2452 0.2187; 0.3273 0.1828 0.4645; 0.5162 0.4097 0.4669; 0.3300 0.9847 0.6924; 0.5151 0.2354 0.6928; 0.3185 0.1671 0.9422; 0.4697 0.4111 0.9294; 0.3467 0.4872 0.2142; 0.4993 0.7717 0.1906; 0.3463 0.6755 0.4549; 0.5180 0.9113 0.4488; 0.3121 0.4915 0.6947; 0.5089 0.7583 0.6911; 0.3424 0.6560 0.9699; 0.4864 0.9112 0.9355; 0.6617 0.0029 0.2048; 0.8304 0.2215 0.2003; 0.6677 0.1593 0.4502; 0.8309 0.4077 0.4678; 0.6638 0.9990 0.7010; 0.8346 0.2251 0.6927; 0.6760 0.1723 0.9413; 0.8567 0.3949 0.9843; 0.6507 0.4930 0.2105; 0.8189 0.7753 0.1823; 0.6721 0.6688 0.4560; 0.8327 0.9158 0.4500; 0.6711 0.5229 0.7019; 0.8244 0.7706 0.7071; 0.6523 0.6930 0.9401; 0.8458 0.9356 0.9353"}}, "run_times": ["one phase's search with PET-MAD, and its r²SCAN+rVV10 relaxations in our DFT code, 6 runs (95 atoms): 304 to 784 s each on 8 vCPUs (AMD EPYC, Intel Xeon).", "one route's r²SCAN+rVV10 relaxations and elastic bands in our DFT code, with starts and steps from PET-MAD (95 atoms): 1,671 s on 8 vCPUs (Intel Xeon).", "r²SCAN+rVV10 single points in our DFT code, with a search for lower electronic states and Bader charges (95 atoms): 1,042 s on 8 vCPUs (Intel Xeon).", "the phases, bands and saddle relaxed again in r²SCAN, in our DFT code, with steps from PET-MAD (95 atoms): 1,764 s on 8 vCPUs (Intel Xeon).", "r²SCAN single points in our DFT code, with a search for lower electronic states (95 atoms): 511 s on 8 vCPUs (Intel Xeon).", "the phases, bands and saddle relaxed again in PBEsol, in our DFT code, with steps from PET-MAD (95 atoms): 695 s on 8 vCPUs (Intel Xeon).", "PBEsol single points in our DFT code, with a search for lower electronic states (95 atoms): 174 s on 8 vCPUs (Intel Xeon).", "the phases, bands and saddle relaxed again in LDA, in our DFT code, with steps from PET-MAD (95 atoms): 576 s on 8 vCPUs (Intel Xeon).", "LDA single points in our DFT code, with a search for lower electronic states (95 atoms): 202 s on 8 vCPUs (Intel Xeon).", "HSE06 single points in our DFT code, with a search for lower electronic states (95 atoms): 100 s on one H100."]}